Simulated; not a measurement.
{"what": "The passage of one Nb atom through monolayer 1H-WS₂ with one W vacancy.", "series": ["Metals through monolayer 1H-WS₂ with one W vacancy (the metal changes)", "Nb through openings in monolayer 1H-WS₂ (the opening changes)", "Nb through sheets with one metal vacancy (the sheet changes)"], "method": "Plane-wave PAW DFT in our DFT code, with a smooth cutoff about 330 eV, Gaussian smearing of 0.01 eV, a dipole correction and a search for lower electronic states at each minimum and top. Structures, and every value that names no other method, are from r²SCAN+rVV10 on Γ alone, at its own lattice constant. The values of HSE06+rVV10, rev-vdW-DF2, RPBE are single points at those structures, and not their own minima or saddles. HSE06's rVV10 has our DFT code's own fitted damping. RPBE has no dispersion. Each value under energies includes the change that r²SCAN+rVV10 gave on a Γ-centred 3×3 k-mesh. The periodic cell is neutral, with one guest, and the sheet free-standing, with no substrate, metal film or field. Energies are static, with no zero-point or thermal terms, and with collinear spin and no spin–orbit coupling.", "search": "The learned potential PET-MAD-S 1.6 proposed the structures: it dropped the atom on up to ten spots of each face (or of one, where they're alike) and put it at 16 random places in the sheet, all within 2.4 Å of the defect's middle, and relaxed 5 ways through, of which 1 had its minima relaxed in DFT. The minima and tops given here were then relaxed in r²SCAN+rVV10, with every atom free and the cell fixed, the tops by a climbing elastic band. The atom was also dropped into the widest channel in r²SCAN+rVV10 itself. The path is the lowest over all those hops, which may be joined through copies by symmetry. Hops that looked far lower than the highest weren't climbed. No path was tried on which the atom stays behind in place of one of the sheet's, so a lower route may exist.", "lab_check": "The barriers are unchecked, as we found no measured one for a metal's passage through a known opening. Against related measurements, mostly on supported sheets or bulk crystals, r²SCAN+rVV10 missed two of our marks. Taking a top under the free atom's energy plus 0.3 eV as passable, it gave 4 of 5 reported outcomes (3 of them inferred with DFT's help), but not the only one that was blocked, Au at bilayer silica. For K on graphene it gave a binding 46% (0.46 eV) stronger, and a height just over 7% lower, than those on graphite, against marks of 25% and 7%. It met our marks on 6 bond lengths in graphene's holes (1.2% off on average; 4 are EXAFS fits of N-doped carbon powders) and on adatoms' sites and magnetism (5 of 6 right, but not Co's site).", "known_errors": "The search can miss a lower path or minimum. A second one, with other random starts and twice the effort, moved 5 of 58 random cases' barriers by over 0.1 eV: one down by 0.4 eV (53%), and four up by 8 to 14%. Another learned potential led DFT to a barrier over 0.1 eV lower in 2 of 27 (by 4 to 5%), and to such a deeper minimum in 1 of 28 (by 7% of its binding). Cells about twice as large moved 10 barriers by 0.05 eV on average (1.5% of their mean, but 45% of the smallest), and their binding energies by up to 7%, though the cases that depend most on the k-mesh weren't among them. In 4 cases VASP, on the same structures, differed by up to 0.02 eV in the barrier (at most 8%) and up to 0.13 eV in the binding energy (29% of that one).", "definitions": "A minimum counts if the guest has pulled none of the sheet's atoms from its place and lies within 3.2 Å of the defect's axis, or else only where no other was found. A landing is the lowest such one that an atom dropped from that side relaxed into, which can lie within the sheet, or at which the proposed paths stopped at over 2.1 Å from the middle on that side, if the way from there has the same top. A barrier is the path's top over that landing, so it leaves out the energy to get away again afterwards. The binding energy is the free atom's and the empty sheet's, less that of the deepest minimum that counts, which needn't lie on the path. A height is over the sheet's middle plane, as that lies about the atom. The solid metal is bcc Nb.", "empty_sheet": {"cell": "W26S54", "unstrained_lattice_constant_A": 3.17, "faces_are_alike": true, "widest_straight_channel_radius_to_the_nuclei_A": 1.91, "cell_moment_muB": {"r²SCAN+rVV10": 0.0, "HSE06+rVV10": 0.0, "rev-vdW-DF2": 0.0, "RPBE": 0.0}, "highest_filled_and_lowest_empty_level_from_the_upper_vacuum_eV": {"r²SCAN+rVV10": [-5.85, -5.22], "HSE06+rVV10": [-6.18, -5.13]}, "about": "This is the lowest form that was found from starts near the plain cut. One whose atoms have hopped to other sites could be lower.", "largest_move_as_the_opening_relaxed_A": 0.09}, "free_atom_moment_muB": {"r²SCAN+rVV10": 5.0, "HSE06+rVV10": 5.0, "rev-vdW-DF2": 5.0, "RPBE": 5.0}, "outcome": "From above the atom relaxes as far as it does from below, so no barrier was found on the way in. What holds it back is the depth of its minimum. In r²SCAN+rVV10 the opening holds the atom 12.2 eV more tightly than the perfect sheet does, so getting away costs more than passing.", "energies": {"barrier_from_above_eV": {"r²SCAN+rVV10": 0.0}, "binding_energy_eV": {"r²SCAN+rVV10": 14.23, "HSE06+rVV10": 15.0, "rev-vdW-DF2": 14.37, "RPBE": 13.15}, "deepest_minimum_over_the_solid_metal_eV": {"r²SCAN+rVV10": -7.47}, "deepest_minimum_over_an_adatom_on_the_perfect_sheet_eV": {"r²SCAN+rVV10": -12.16, "HSE06+rVV10": -12.9, "rev-vdW-DF2": -11.95, "RPBE": -11.56}}, "agreement": {"binding_energy": "The 4 functionals span 1.85 eV (13% of r²SCAN+rVV10's value), and agree on the sign."}, "landing_from_above": {"height_A": 0.0, "nearest_neighbours_A": {"S": [2.44, 2.44, 2.46, 2.46, 2.46, 2.46], "W": [3.16, 3.16, 3.18, 3.18, 3.23, 3.23]}, "guest_hirshfeld_moment_muB": 0.11, "guest_bader_charge_e": 1.69, "largest_move_of_a_sheet_atom_A": 0.07, "cell_moment_muB": {"r²SCAN+rVV10": 1.0, "HSE06+rVV10": 1.0, "rev-vdW-DF2": 1.0, "RPBE": 1.0}, "highest_filled_and_lowest_empty_level_from_the_upper_vacuum_eV": {"r²SCAN+rVV10": [-5.92, -5.78], "HSE06+rVV10": [-6.17, -5.8]}}, "structures": {"about": "Cartesian positions in Å, from r²SCAN+rVV10, of the guest and of 24 of the sheet's atoms about its way.", "cell": [[14.265, 8.236, 0.0], [-14.265, 8.236, 0.0], [0.0, 0.0, 17.0]], "empty": ["W 3.18 -0.07 0.00", "S 4.80 -0.94 -1.56", "S -3.12 1.80 1.54", "S -3.12 1.80 -1.54", "S 1.66 -0.96 1.56", "S 1.66 -0.96 -1.56", "W -1.53 2.79 0.00", "S 0.00 1.92 1.56", "S 0.00 1.91 -1.56", "S -1.59 4.62 1.56", "S -1.59 4.62 -1.56", "W 1.53 2.79 0.00", "S 3.12 1.80 1.54", "S 3.12 1.80 -1.54", "S 1.59 4.62 1.56", "S 1.59 4.62 -1.56", "W -1.65 -2.72 0.00", "S 0.00 -3.61 1.54", "S 0.00 -3.61 -1.54", "W 1.65 -2.72 0.00", "S -4.80 -0.94 1.56", "W -3.18 -0.07 0.00", "S -1.66 -0.96 1.56", "S -1.66 -0.96 -1.56"], "landing_from_above": ["Nb 0.00 0.03 0.00", "W 3.18 -0.01 0.00", "S 4.77 -0.92 -1.56", "S -3.17 1.83 1.56", "S -3.17 1.83 -1.56", "S 1.62 -0.94 1.57", "S 1.62 -0.94 -1.57", "W -1.60 2.76 0.00", "S 0.00 1.88 1.58", "S 0.00 1.88 -1.58", "S -1.59 4.59 1.56", "S -1.59 4.59 -1.56", "W 1.60 2.76 0.00", "S 3.17 1.83 1.56", "S 3.17 1.83 -1.56", "S 1.59 4.59 1.56", "S 1.59 4.59 -1.56", "W -1.62 -2.77 0.00", "S 0.00 -3.65 1.55", "S 0.00 -3.65 -1.55", "W 1.62 -2.77 0.00", "S -4.77 -0.92 1.56", "W -3.18 -0.01 0.00", "S -1.62 -0.94 1.57", "S -1.62 -0.94 -1.57"]}, "run_times": ["relaxation with r²SCAN+rVV10 in our DFT code (3 atoms): 5 s on 8 vCPUs (AMD EPYC).", "starting structures, relaxed by the learned potential PET-MAD-S 1.6 (80 atoms): 46 s on 4 vCPUs (AMD EPYC).", "r²SCAN+rVV10 relaxations in our DFT code, with searches for lower electronic states, 25 runs (80 to 81 atoms): 65 to 1,687 s each on 16 vCPUs (AMD EPYC, Intel Xeon).", "a search for resting places and paths, by the learned potential PET-MAD-S 1.6 (81 atoms): 439 s on 8 vCPUs (AMD EPYC).", "single points in our DFT code, with searches for lower electronic states, by r²SCAN+rVV10, rev-vdW-DF2, RPBE, 3 runs (1 to 81 atoms): 87 to 401 s each on 16 vCPUs (AMD EPYC).", "HSE06+rVV10 single point in our DFT code, started from r²SCAN+rVV10's, with searches for lower electronic states (81 atoms): 34 s on one H100.", "HSE06+rVV10 single point in our DFT code, started from r²SCAN+rVV10's, with searches for lower electronic states, 2 runs (1 to 80 atoms): 16 to 31 s each on one H200.", "r²SCAN+rVV10 relaxation of the solid metal in our DFT code (1 atoms): 13 s on 8 vCPUs (AMD EPYC)."]}